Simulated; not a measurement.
{"formula": "SrNi2AsN", "space_group": "Cmcm", "property": "relaxed structure and formation energy", "method": {"name": "r²SCAN", "program": "dft", "known_error": "On magnetic metals in our tests, it missed measured formation enthalpies by 0.08 eV per atom and volumes by 2% on average. Its competing phases and elements may have used any of our builds. Put on one zero, their energies agreed within 0.13 meV per atom in nine of ten, but about one magnetic run in fifty ended in another state."}, "notes": ["A learned potential took the relaxation's first steps, and DFT finished it. No distortion of lower symmetry was looked for, except any that an order of spins or orbitals brings, so the crystal may be unstable against one.", "The hull is built from a list of measured and predicted phases of these elements, in the same method. Most of those were relaxed by a learned potential and then loosely by DFT, which in a few left the potential's cell as it was.", "In our tests the cohesive energies of 22 transition metals missed by 0.4 eV per atom on average, and a compound carries its elements' errors in proportion.", "The states at the Fermi level are averaged over about 0.1 eV.", "Our list of phases has no other structure of this formula, so none was compared.", "r²SCAN can give a metal moments that are too large, or that the real one lacks, and can choose the wrong order."], "caution": "Some of these results are doubtful; see the notes after them.", "structure": {"cell": {"a": 3.873, "b": 11.157, "c": 6.847}, "sites": [["Sr", "4c", 0, 0.4558, 0.25], ["Ni", "8f", 0, 0.1592, 0.0565], ["As", "4c", 0, 0.7304, 0.25], ["N", "4a", 0, 0, 0]], "relaxed_in": "r²SCAN", "before_relaxation": {"source": "a calculated one from the Alexandria database", "space_group": "Cmcm", "cell": {"a": 3.867, "b": 11.245, "c": 6.903}, "sites": [["Sr", "4c", 0, 0.4569, 0.25], ["Ni", "8f", 0, 0.1596, 0.0565], ["As", "4c", 0, 0.7306, 0.25], ["N", "4a", 0, 0, 0]]}}, "values": {"formation_energy_eV_per_atom": -0.519, "energy_above_hull_meV_per_atom": 71, "cohesive_energy_eV_per_atom": 4.27, "band_gap_eV": 0.0, "states_at_fermi_level_per_eV_per_atom": 0.45, "unenhanced_sommerfeld_coefficient_mJ_per_K2_per_mol_of_atoms": 1.06, "density_g_per_cm3": 6.6, "volume_Å3_per_atom": 14.79, "magnetic_order": "antiferromagnetic", "kind_of_order_is_decided_in_this_method": true, "net_moment_μB_per_formula_unit": 0.0, "dimensions_of_bonding": 3, "is_polar": false, "nearest_neighbours_Å": {"Ni–N": 1.82, "Ni–As": 2.43, "Sr–N": 2.63}, "neighbours": {"Sr": "4 N at 2.63 Å, 3 As (1 at 3.06 and 2 at 3.17 Å) and 4 Ni at 3.13 Å [2 more As at 4.00 Å]", "Ni": "1 N at 1.82 Å, 3 As (1 at 2.43 and 2 at 2.48 Å) and 1 Ni at 2.65 Å [NiNAs₃ tetrahedron, angles 103 to 115°]", "As": "6 Ni (2 at 2.43 and 4 at 2.48 Å) and 3 Sr (1 at 3.06 and 2 at 3.17 Å)", "N": "2 Ni at 1.82 Å (180° apart) and 4 Sr at 2.63 Å"}, "shortest_distances_of_other_pairs_Å": {"Sr–Sr": 3.56}, "lowest_mixture_of_other_formulas": [{"formula": "SrNi5As3", "space_group": "Cmcm", "share_of_atoms": 0.6, "formation_energy_eV_per_atom": -0.551, "structure_is_from": "the Materials Project"}, {"formula": "SrN2", "space_group": "I4/mmm", "share_of_atoms": 0.2, "formation_energy_eV_per_atom": -0.654, "structure_is_from": "the Materials Project"}, {"formula": "SrNiN", "space_group": "Pnma", "share_of_atoms": 0.2, "formation_energy_eV_per_atom": -0.643, "structure_is_from": "the Materials Project"}], "energy_above_that_mixture_meV_per_atom": 71}, "notes_on_the_results": {"notes": ["Through its 3 As and 4 N, Sr shares faces with 2 Sr, edges with 2 Sr and 10 Ni, and corners with 8 Sr and 6 Ni. Through its 3 As and 1 N, Ni shares edges with 5 Sr and 3 Ni, and corners with 3 Sr and 10 Ni (Ni–N/As–Ni 103 to 180°).", "The formation energy is relative to fcc Sr (ferromagnetic in r²SCAN, unlike the real metal; the moments lower that metal by about 8 meV per Sr atom), ferromagnetic fcc Ni, black As (not its usual form) and N₂ molecules.", "In its magnetic order, a distortion shifts atoms by up to 0.01 Å, which is averaged out in the structure that is given."]}, "run_times": {"relaxation_and_ground_state": ["The learned potential PET-OMat, first guess at the structure, which DFT may not use (10 atoms): 9 s on 4 vCPUs (Intel Xeon).", "r²SCAN single point, 4 runs (10 atoms): from 11 s (72 k-points, spin-polarised) to 24 s (288 k-points, spin-polarised, light settings) on 4 vCPUs (AMD EPYC), summing to 67 s.", "r²SCAN single point, 14 runs (spin-polarised): from 9 s (10 atoms, 300 k-points, light settings) to 53 s (20 atoms, 400 k-points) on 16 vCPUs (AMD EPYC), summing to 4.2 min.", "r²SCAN relaxation, 2 runs (spin-polarised): 15 s (10 atoms, 300 k-points, 6 steps) and 33 s (20 atoms, 150 k-points, 5 steps) on 16 vCPUs (AMD EPYC).", "r²SCAN single point, 2 runs (10 atoms, 300 k-points, spin-polarised, light settings): 3.4 to 4.4 min each on 4 vCPUs (AMD EPYC).", "r²SCAN single point with band energies (20 atoms, 400 k-points, bands at 224 k-points, spin-polarised): 98 s on 16 vCPUs (AMD EPYC).", "Together these used 2.4 vCPU-hours."]}}